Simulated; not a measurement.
{"formula": "CsTlTeF6", "space_group": "P3", "property": "spin–orbit splittings at the band edges", "method": {"name": "r²SCAN with spin–orbit coupling", "program": "dft", "known_error": "In our tests on 11 semiconductors with no atom heavier than tellurium, r²SCAN's split-off energies were typically 5% under the measured ones (in Carrier and Wei, arXiv:cond-mat/0403409), while its gaps are usually too narrow, and its spin splittings have had only one test against measurement (Sakano et al., arXiv:1205.3005)."}, "notes": ["The bands, and so the gap, were made self-consistent with spin–orbit coupling, with no atom moved.", "The remaining notes are on the crystal's structure and ground state.", "Without spin–orbit coupling, the gap in r²SCAN of a halide of Tl or Pb is typically about 10% too narrow.", "With spin–orbit coupling a gap in r²SCAN is usually too narrow, so it needn't be nearer the real one than the gap without."], "structure": {"cell": {"a": 6.683, "c": 4.385}, "sites": [["Cs", "1a", 0, 0, 0], ["Tl", "1b", "1/3", "2/3", 0.4152], ["Te", "1c", "2/3", "1/3", 0.7536], ["F", "3d", 0.023, 0.4567, 0.878], ["F", "3d", 0.412, 0.2431, 0.4618]], "relaxed_in": "r²SCAN", "starting_structure": "a calculated one from the Alexandria database"}, "values": {"r²SCAN_gap_without_the_coupling_eV": 4.7, "r²SCAN_gap_with_the_coupling_eV": 4.45, "valence_top_at": "Γ", "conduction_bottom_at": "K", "valence_spin_splitting_meV": 0, "valence_spin_splitting_coefficient_α_eV_Å": "under 0.05", "conduction_spin_splitting_meV": 150}, "ground_state": {"method": "r²SCAN", "program": "dft", "energy_above_hull_meV_per_atom": 45, "magnetic_order": "none"}, "notes_on_the_results": {"notes": ["Without the coupling, neither edge is a threefold level that lies clear of the other bands, so no split-off energy is given.", "Spins at the valence edge: the band's two branches lie within 1 meV of each other. Near Γ they have no splitting that is linear in k, or one with a coefficient under 0.05 eV Å. The fit gives about 0.015, which is too small to be resolved here.", "Spins at the conduction edge: the band's two branches lie 146 meV apart, with their spins along [0 0 1]. The edge is a valley away from the k-points at which time reversal makes them meet, so it has no linear coefficient. Of such points the band comes nearest to the edge at Γ, 130 meV higher, near which its branches part by 2αk, with α of 0.26 eV Å across [0 0 1] and 0.10 along it."]}, "run_times": {"this_property": ["r²SCAN+SOC single point with band energies (9 atoms, 48 k-points, with a search for the band edges over many further k-points): 12 s on 16 vCPUs (AMD EPYC)."]}}